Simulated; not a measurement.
{"formula": "C22H16Cd3N30S6", "space_group": "P-1", "property": "electric field gradients and quadrupole couplings", "method": {"name": "r²SCAN+rVV10", "program": "dft", "known_error": "In our tests on 74 crystals, 83 quadrupole couplings of various elements lay typically 10% from the measured ones, and within 25% four times in five, though small ones can be far off."}, "notes": ["The gradients are for atoms at rest. Vzz is the tensor's principal value of largest size. A coupling is the size of eQVzz/h, for the isotope's tabulated quadrupole moment Q (Stone, IAEA, INDC(NDS)-0833, 2021). A site's number counts its element's sites in the structure's order.", "Our tests had no ²H, and no ¹⁴N in a molecule. Where water or a CH₃, NH₃ or NH₄ group turns, a measured coupling is an average, and can be far smaller.", "The remaining notes are on the crystal's structure and ground state.", "The gap in r²SCAN+rVV10 is typically 20 to 30% too narrow, by our tests."], "caution": "Some of these results are doubtful; see the notes after them.", "values": {"sites": {"Cd1": {"Vzz_1e21_V_per_m2": 5.59, "asymmetry": 0.45}, "Cd2": {"Vzz_1e21_V_per_m2": 4.66, "asymmetry": 0.98}, "C1": {"Vzz_1e21_V_per_m2": -3.47, "asymmetry": 0.04}, "C2": {"Vzz_1e21_V_per_m2": -3.37, "asymmetry": 0.06}, "C3": {"Vzz_1e21_V_per_m2": -2.85, "asymmetry": 0.22}, "C4": {"Vzz_1e21_V_per_m2": -2.85, "asymmetry": 0.09}, "C5": {"Vzz_1e21_V_per_m2": -2.94, "asymmetry": 0.04}, "C6": {"Vzz_1e21_V_per_m2": -3.04, "asymmetry": 0.08}, "C7": {"Vzz_1e21_V_per_m2": -3.44, "asymmetry": 0.05}, "C8": {"Vzz_1e21_V_per_m2": -2.82, "asymmetry": 0.19}, "C9": {"Vzz_1e21_V_per_m2": -3.0, "asymmetry": 0.13}, "C10": {"Vzz_1e21_V_per_m2": -2.79, "asymmetry": 0.03}, "C11": {"Vzz_1e21_V_per_m2": -3.03, "asymmetry": 0.13}, "N1": {"Vzz_1e21_V_per_m2": -9.02, "asymmetry": 0.55, "Vzz_axis": "at 39° to its shortest bond (to C)", "isotope": "14N", "quadrupole_coupling_size_MHz": 4.46, "highest_NQR_line_MHz": 3.96}, "N2": {"Vzz_1e21_V_per_m2": -2.37, "asymmetry": 0.3, "Vzz_axis": "towards a neighbouring C", "isotope": "14N", "quadrupole_coupling_size_MHz": 1.17, "highest_NQR_line_MHz": 0.966}, "N3": {"Vzz_1e21_V_per_m2": -7.45, "asymmetry": 0.72, "Vzz_axis": "at 40° to its shortest bond (to C)", "isotope": "14N", "quadrupole_coupling_size_MHz": 3.68, "highest_NQR_line_MHz": 3.43}, "N4": {"Vzz_1e21_V_per_m2": -3.47, "asymmetry": 0.3, "Vzz_axis": "towards a neighbouring C", "isotope": "14N", "quadrupole_coupling_size_MHz": 1.71, "highest_NQR_line_MHz": 1.41}, "N5": {"Vzz_1e21_V_per_m2": -7.4, "asymmetry": 0.74, "Vzz_axis": "at 41° to its shortest bond (to C)", "isotope": "14N", "quadrupole_coupling_size_MHz": 3.66, "highest_NQR_line_MHz": 3.42}, "N6": {"Vzz_1e21_V_per_m2": -3.22, "asymmetry": 0.09, "Vzz_axis": "towards a neighbouring C", "isotope": "14N", "quadrupole_coupling_size_MHz": 1.59, "highest_NQR_line_MHz": 1.23}, "N7": {"Vzz_1e21_V_per_m2": -9.09, "asymmetry": 0.87, "Vzz_axis": "at 90° to its shortest bond (to C)", "isotope": "14N", "quadrupole_coupling_size_MHz": 4.49, "highest_NQR_line_MHz": 4.35}, "N8": {"Vzz_1e21_V_per_m2": -9.27, "asymmetry": 0.55, "Vzz_axis": "at 38° to its shortest bond (to C)", "isotope": "14N", "quadrupole_coupling_size_MHz": 4.58, "highest_NQR_line_MHz": 4.06}, "N9": {"Vzz_1e21_V_per_m2": -9.51, "asymmetry": 0.85, "Vzz_axis": "at 89° to its shortest bond (to C)", "isotope": "14N", "quadrupole_coupling_size_MHz": 4.7, "highest_NQR_line_MHz": 4.52}, "N10": {"Vzz_1e21_V_per_m2": -9.28, "asymmetry": 0.5, "Vzz_axis": "at 39° to its shortest bond (to C)", "isotope": "14N", "quadrupole_coupling_size_MHz": 4.59, "highest_NQR_line_MHz": 4.02}, "N11": {"Vzz_1e21_V_per_m2": -8.81, "asymmetry": 0.86, "Vzz_axis": "at 88° to its shortest bond (to C)", "isotope": "14N", "quadrupole_coupling_size_MHz": 4.35, "highest_NQR_line_MHz": 4.2}, "N12": {"Vzz_1e21_V_per_m2": -9.27, "asymmetry": 0.5, "Vzz_axis": "at 38° to its shortest bond (to C)", "isotope": "14N", "quadrupole_coupling_size_MHz": 4.58, "highest_NQR_line_MHz": 4.01}, "N13": {"Vzz_1e21_V_per_m2": -9.06, "asymmetry": 0.86, "Vzz_axis": "at 88° to its shortest bond (to C)", "isotope": "14N", "quadrupole_coupling_size_MHz": 4.48, "highest_NQR_line_MHz": 4.32}, "N14": {"Vzz_1e21_V_per_m2": -6.33, "asymmetry": 0.89, "Vzz_axis": "at 41° to its shortest bond (to C)", "isotope": "14N", "quadrupole_coupling_size_MHz": 3.13, "highest_NQR_line_MHz": 3.04}, "N15": {"Vzz_1e21_V_per_m2": -7.03, "asymmetry": 0.79, "Vzz_axis": "at 40° to its shortest bond (to C)", "isotope": "14N", "quadrupole_coupling_size_MHz": 3.47, "highest_NQR_line_MHz": 3.29}, "H1": {"Vzz_1e21_V_per_m2": 2.83, "asymmetry": 0.09, "isotope": "2H", "quadrupole_coupling_size_MHz": 0.195, "highest_NQR_line_MHz": 0.151}, "H2": {"Vzz_1e21_V_per_m2": 2.8, "asymmetry": 0.08, "isotope": "2H", "quadrupole_coupling_size_MHz": 0.193, "highest_NQR_line_MHz": 0.149}, "H3": {"Vzz_1e21_V_per_m2": 2.8, "asymmetry": 0.08, "isotope": "2H", "quadrupole_coupling_size_MHz": 0.193, "highest_NQR_line_MHz": 0.149}, "H4": {"Vzz_1e21_V_per_m2": 2.79, "asymmetry": 0.07, "isotope": "2H", "quadrupole_coupling_size_MHz": 0.193, "highest_NQR_line_MHz": 0.148}, "H5": {"Vzz_1e21_V_per_m2": 2.82, "asymmetry": 0.08, "isotope": "2H", "quadrupole_coupling_size_MHz": 0.195, "highest_NQR_line_MHz": 0.15}, "H6": {"Vzz_1e21_V_per_m2": 2.86, "asymmetry": 0.08, "isotope": "2H", "quadrupole_coupling_size_MHz": 0.198, "highest_NQR_line_MHz": 0.152}, "H7": {"Vzz_1e21_V_per_m2": 2.74, "asymmetry": 0.08, "isotope": "2H", "quadrupole_coupling_size_MHz": 0.189, "highest_NQR_line_MHz": 0.146}, "H8": {"Vzz_1e21_V_per_m2": 2.82, "asymmetry": 0.11, "isotope": "2H", "quadrupole_coupling_size_MHz": 0.195, "highest_NQR_line_MHz": 0.152}, "S1": {"Vzz_1e21_V_per_m2": 21.2, "asymmetry": 0.34, "isotope": "33S", "quadrupole_coupling_size_MHz": 35.5, "highest_NQR_line_MHz": 18.1}, "S2": {"Vzz_1e21_V_per_m2": 20.5, "asymmetry": 0.02, "isotope": "33S", "quadrupole_coupling_size_MHz": 34.5, "highest_NQR_line_MHz": 17.2}, "S3": {"Vzz_1e21_V_per_m2": 20.6, "asymmetry": 0.05, "isotope": "33S", "quadrupole_coupling_size_MHz": 34.6, "highest_NQR_line_MHz": 17.3}}}, "structure": {"cell": {"a": 6.84, "b": 10.444, "c": 13.927, "alpha": 88.06, "beta": 80.42, "gamma": 80.54}, "sites": [["Cd", "1a", 0, 0, 0], ["Cd", "2i", 0.2602, 0.6293, 0.5857], ["C", "2i", 0.031, 0.0856, 0.361], ["C", "2i", 0.0904, 0.5543, 0.3867], ["C", "2i", 0.1642, 0.3863, 0.0629], ["C", "2i", 0.1916, 0.1358, 0.7932], ["C", "2i", 0.2565, 0.181, 0.0966], ["C", "2i", 0.2443, 0.1716, 0.5419], ["C", "2i", 0.3432, 0.7946, 0.0952], ["C", "2i", 0.3723, 0.9703, 0.7105], ["C", "2i", 0.3804, 0.6407, 0.8765], ["C", "2i", 0.4166, 0.3375, 0.26], ["C", "2i", 0.473, 0.2548, 0.6011], ["N", "2i", 0.0565, 0.3197, 0.0216], ["N", "2i", 0.0753, 0.8233, 0.6012], ["N", "2i", 0.114, 0.1905, 0.044], ["N", "2i", 0.1961, 0.5704, 0.4416], ["N", "2i", 0.1968, 0.0329, 0.8488], ["N", "2i", 0.2756, 0.8832, 0.0498], ["N", "2i", 0.2921, 0.3028, 0.1109], ["N", "2i", 0.2877, 0.6192, 0.8059], ["N", "2i", 0.3022, 0.1003, 0.7046], ["N", "2i", 0.31, 0.9281, 0.797], ["N", "2i", 0.3334, 0.1749, 0.6227], ["N", "2i", 0.3249, 0.245, 0.4743], ["N", "2i", 0.4328, 0.3335, 0.1616], ["N", "2i", 0.416, 0.6332, 0.7201], ["N", "2i", 0.4678, 0.2978, 0.5123], ["H", "2i", 0.114, 0.2327, 0.811], ["H", "2i", 0.156, 0.4905, 0.0625], ["H", "2i", 0.1235, 0.118, 0.5387], ["H", "2i", 0.2889, 0.317, 0.3113], ["H", "2i", 0.3357, 0.0934, 0.1245], ["H", "2i", 0.323, 0.6413, 0.9533], ["H", "2i", 0.4335, 0.7221, 0.3487], ["H", "2i", 0.4648, 0.9153, 0.6506], ["S", "2i", 0.0465, 0.4735, 0.694], ["S", "2i", 0.1735, 0.9579, 0.312], ["S", "2i", 0.4418, 0.6704, 0.154]], "relaxed_in": "r²SCAN+rVV10", "starting_structure": "a measured one from the Crystallography Open Database"}, "ground_state": {"method": "r²SCAN+rVV10", "program": "dft", "energy_above_hull_meV_per_atom": 351, "magnetic_order": "none"}, "notes_on_the_results": {"notes": ["By Löwdin's projections, N10's p orbital along the axis of Vzz holds 1.55 electrons, and the two across it 1.10 each on average; N12's p orbital along the axis of Vzz holds 1.54 electrons, and the two across it 1.10 each on average; N9's p orbital along the axis of Vzz holds 1.54 electrons, and the two across it 1.13 each on average. These counts move charge from anions to cations, so they compare only between sites with like neighbours, and to about 0.03 electron. In our tests such counts followed large changes of a gradient, but not always those of about 10%.", "Where the asymmetry is near 1, Vzz's sign and axis say little."]}, "run_times": {"this_property": ["r²SCAN+rVV10 single point with electric field gradients (77 atoms, 48 k-points): 57 s on 16 vCPUs (AMD EPYC).", "r²SCAN+rVV10 single point (77 atoms, 48 k-points): 86 s on 16 vCPUs (AMD EPYC).", "Together these used 38 vCPU-minutes."]}}